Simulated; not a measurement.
{"formula": "Hf3ZnC2", "space_group": "P6_3/mmc", "property": "electric field gradients and quadrupole couplings", "method": {"name": "r²SCAN", "program": "dft", "known_error": "In our tests on 74 crystals, 83 quadrupole couplings of various elements lay typically 10% from the measured ones, and within 25% four times in five, though small ones can be far off."}, "notes": ["The gradients are for atoms at rest. Vzz is the tensor's principal value of largest size. A coupling is the size of eQVzz/h, for the isotope's tabulated quadrupole moment Q (Stone, IAEA, INDC(NDS)-0833, 2021). A site's number counts its element's sites in the structure's order.", "Spin–orbit coupling is left out, which can move the gradients at and beside Hf. In our tests it moved some heavy elements' by next to nothing, and Bi's in Bi₂Se₃ by over half."], "caution": "Some of these results are doubtful; see the notes after them.", "values": {"sites": {"Hf1": {"Vzz_1e21_V_per_m2": -2.22, "asymmetry": 0.0, "isotope": "177Hf", "quadrupole_coupling_size_MHz": 181, "highest_NQR_line_MHz": 38.7}, "Hf2": {"Vzz_1e21_V_per_m2": 13.3, "asymmetry": 0.0, "isotope": "177Hf", "quadrupole_coupling_size_MHz": 1085, "highest_NQR_line_MHz": 232}, "Zn": {"Vzz_1e21_V_per_m2": -12.7, "asymmetry": 0.0, "Vzz_axis": "along c", "isotope": "67Zn", "quadrupole_coupling_size_MHz": 37.4, "highest_NQR_line_MHz": 11.2}, "C": {"Vzz_1e21_V_per_m2": 0.37, "asymmetry": 0.0}}}, "structure": {"cell": {"a": 3.279, "c": 19.434}, "sites": [["Hf", "2a", 0, 0, 0], ["Hf", "4f", "1/3", "2/3", 0.1326], ["Zn", "2b", 0, 0, 0.25], ["C", "4f", "1/3", "2/3", 0.5715]], "relaxed_in": "r²SCAN", "starting_structure": "a calculated one, made by putting other elements into a structure from the Materials Project or the Crystallography Open Database and relaxing it with the learned potential PET-OMat"}, "ground_state": {"method": "r²SCAN", "program": "dft", "energy_above_hull_meV_per_atom": 52, "magnetic_order": "none"}, "notes_on_the_results": {"notes": ["At Hf1, Hf2 and C, a coarser mesh of k-points may change the gradient by up to a quarter, or by 0.04 × 10²¹ V/m² where it is small."]}, "run_times": {"this_property": ["r²SCAN single point with electric field gradients (12 atoms, 1,444 k-points): 16 s on 16 vCPUs (AMD EPYC).", "r²SCAN single point with electric field gradients (12 atoms, 675 k-points): 25 s on 4 vCPUs (AMD EPYC).", "Together these used 5.9 vCPU-minutes."]}}